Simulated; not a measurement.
{"formula": "Sr2MgBr6", "space_group": "P2_1/c", "property": "relaxed structure and formation energy", "method": {"name": "r²SCAN+rVV10", "program": "dft"}, "notes": ["A learned potential took the relaxation's first steps, and DFT finished it. No distortion of lower symmetry was looked for, except any that an order of spins or orbitals brings, so the crystal may be unstable against one.", "The hull is built from a list of measured and predicted phases of these elements, in the same method. Most of those were relaxed by a learned potential and then loosely by DFT, which in a few left the potential's cell as it was.", "A label such as Br1 counts that element's sites, in the structure's order.", "The formation energy is relative to fcc Sr (ferromagnetic in r²SCAN+rVV10, unlike the real metal; the moments lower that metal by about 8 meV per Sr atom), hcp Mg and solid Br₂.", "Our list of phases has no other structure of this formula, so none was compared.", "The gap of a halide in r²SCAN+rVV10 is typically 25 to 35% too narrow, by our tests."], "values": {"formation_energy_eV_per_atom": -2.187, "energy_above_hull_meV_per_atom": 0, "cohesive_energy_eV_per_atom": 3.81, "band_gap_eV": 5.15, "gap_is_direct": true, "least_direct_gap_eV": 5.15, "density_g_per_cm3": 4.26, "volume_Å3_per_atom": 29.4, "magnetic_order": "none", "dimensions_of_bonding": 3, "is_polar": false, "nearest_neighbours_Å": {"Mg–Br": 2.62, "Sr–Br": 3.05}, "neighbours": {"Sr": "8 Br at 3.05 to 3.40 Å", "Mg": "6 Br (2 at 2.62, 2 at 2.66 and 2 at 2.70 Å) [MgBr₆ octahedron, angles 87 to 93°]", "Br1": "1 Mg at 2.62 Å and 2 Sr at 3.05 and 3.08 Å", "Br2": "1 Mg at 2.70 Å and 3 Sr (1 at 3.14, 1 at 3.23 and 1 at 3.38 Å)", "Br3": "1 Mg at 2.66 Å and 3 Sr (1 at 3.08, 1 at 3.18 and 1 at 3.40 Å)"}, "shortest_distances_of_other_pairs_Å": {"Sr–Mg": 3.93}, "lowest_mixture_of_other_formulas": [{"formula": "SrBr2", "space_group": "P4/n", "share_of_atoms": 0.667, "formation_energy_eV_per_atom": -2.424, "structure_is_from": "the Materials Project"}, {"formula": "MgBr2", "space_group": "P-3m1", "share_of_atoms": 0.333, "formation_energy_eV_per_atom": -1.71, "structure_is_from": "the Materials Project"}], "energy_above_that_mixture_meV_per_atom": -1}, "structure": {"cell": {"a": 6.84, "b": 7.854, "c": 11.88, "beta": 123.97}, "sites": [["Sr", "4e", 0.2866, 0.1089, 0.7469], ["Mg", "2a", 0, 0, 0], ["Br", "4e", 0.135, 0.0284, 0.2534], ["Br", "4e", 0.2185, 0.6949, 0.0562], ["Br", "4e", 0.3816, 0.1706, 0.0573]], "relaxed_in": "r²SCAN+rVV10", "before_relaxation": {"source": "a calculated one from the Alexandria database", "space_group": "P2_1/c", "cell": {"a": 7.042, "b": 7.937, "c": 12.194, "beta": 124}, "sites": [["Sr", "4e", 0.286, 0.1071, 0.7474], ["Mg", "2a", 0, 0, 0], ["Br", "4e", 0.1203, 0.0347, 0.2477], ["Br", "4e", 0.2237, 0.6965, 0.0605], ["Br", "4e", 0.3764, 0.1681, 0.0606]]}}, "notes_on_the_results": {"notes": ["Through its 8 Br, Sr shares a face with 1 Mg, edges with 4 Sr and 2 Mg, and corners with 6 Sr and 1 Mg. Through its 6 Br, Mg shares faces with 2 Sr, edges with 4 Sr, and corners with 2 Sr.", "The relaxed crystal is itself among the listed phases, one from Alexandria.", "No moments survive from a start with parallel spins.", "The band gap is direct, at Γ."], "on_the_method": {"known_error": "On compounds with a large volume per atom in our tests, it missed measured formation enthalpies by 0.06 eV per atom and volumes by 1.7% on average. Its competing phases and elements may have used any of our builds. Put on one zero, their energies agreed within 0.13 meV per atom in nine of ten, but about one magnetic run in fifty ended in another state."}}, "run_times": {"relaxation_and_ground_state": ["The learned potential PET-MAD, first guess at the structure, which DFT may not use (18 atoms): 10 s on 4 vCPUs (AMD EPYC).", "r²SCAN+rVV10 single point, 2 runs (18 atoms): 8 s (24 k-points, spin-polarised) and 10 s (72 k-points) on 16 vCPUs (AMD EPYC).", "r²SCAN+rVV10 relaxation (18 atoms, 24 k-points, 5 steps): 19 s on 16 vCPUs (Intel Xeon).", "r²SCAN+rVV10 single point with band energies (18 atoms, 24 k-points, bands at 69 k-points): 12 s on 16 vCPUs (AMD EPYC).", "r²SCAN+rVV10 single point with band energies (18 atoms, 24 k-points, bands at 5 k-points): 13 s on 4 vCPUs (AMD EPYC).", "Together these used 15 vCPU-minutes."]}}